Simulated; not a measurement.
{"formula": "Sr2BiOsO6", "space_group": "C2/m", "property": "relaxed structure and formation energy", "method": {"name": "r²SCAN", "program": "dft", "known_error": "On oxides and halides in our tests, it missed measured formation enthalpies by 0.07 eV per atom and volumes by 1% on average. Its competing phases and elements may have used any of our builds. Put on one zero, their energies agreed within 0.13 meV per atom in nine of ten, but about one magnetic run in fifty ended in another state."}, "notes": ["A learned potential took the relaxation's first steps, and DFT finished it. No distortion of lower symmetry was looked for, except any that an order of spins or orbitals brings, so the crystal may be unstable against one.", "The values with spin–orbit coupling rest on a further run, with no atom moved and the spins started along c. All the others leave it out. In our tests on four compounds of Pb, formation energies lay 0.12 eV per atom below measured enthalpies on average without the coupling, and 0.03 below with it.", "The hull is built from a list of measured and predicted phases of these elements, in the same method. Most of those were relaxed by a learned potential and then loosely by DFT, which in a few left the potential's cell as it was.", "In our tests the cohesive energies of 22 transition metals missed by 0.4 eV per atom on average, and a compound carries its elements' errors in proportion.", "Without spin–orbit coupling, which lowers free atoms of Tl, Pb, Bi and Po, the cohesive energy is too high.", "A label such as O1 counts that element's sites, in the structure's order.", "Through its 9 O, Sr shares faces with 1 Sr, 1 Bi and 2 Os, edges with 4 Sr, 3 Bi and 1 Os, and corners with 6 Sr and 1 Os. Through its 6 O, Bi shares faces with 2 Sr, edges with 6 Sr, and corners with 6 Os. Through its 6 O, Os shares faces with 4 Sr, edges with 2 Sr, and corners with 2 Sr and 6 Bi.", "Our list of phases has no other structure of this formula, so none was compared.", "Its gap is called direct or indirect in the zone of the magnetic cell, which is twice as large as the crystal's primitive cell and folds its bands.", "With spin–orbit coupling a gap in r²SCAN is usually too narrow, so it needn't be nearer the real one than the gap without.", "The magnetic orders were compared without spin–orbit coupling, which is strong on Os, and can change which is lowest.", "r²SCAN can choose the wrong magnetic order, or give one to a crystal that really has none."], "caution": "Some of these results are doubtful; see the notes after them.", "values": {"formation_energy_eV_per_atom": -2.034, "energy_above_hull_meV_per_atom": 29, "cohesive_energy_eV_per_atom": 5.14, "band_gap_eV": 1.03, "gap_is_direct": false, "least_direct_gap_eV": 1.37, "density_g_per_cm3": 7.7, "volume_Å3_per_atom": 14.46, "magnetic_order": "antiferromagnetic", "kind_of_order_is_decided_in_this_method": true, "net_moment_μB_per_formula_unit": 0.0, "formation_energy_with_spin_orbit_eV_per_atom": -1.986, "band_gap_with_spin_orbit_eV": 0.77, "dimensions_of_bonding": 3, "is_polar": false, "nearest_neighbours_Å": {"Os–O": 1.97, "Bi–O": 2.31, "Sr–O": 2.51}, "neighbours": {"Sr": "9 O (5 at 2.51 to 2.61 and 4 at 3.00 to 3.24 Å) [3 more O at 3.46 to 3.47 Å]", "Bi": "6 O (4 at 2.31 and 2 at 2.34 Å) [BiO₆ octahedron, angles 84 to 96°]", "Os": "6 O (4 at 1.97 and 2 at 1.98 Å) [OsO₆ octahedron]", "O1": "1 Os at 1.98 Å, 1 Bi at 2.34 Å and 3 Sr (1 at 2.51 and 2 at 3.00 Å)", "O2": "1 Os at 1.97 Å, 1 Bi at 2.31 Å and 3 Sr (1 at 2.56, 1 at 2.61 and 1 at 3.24 Å)"}, "shortest_distances_of_other_pairs_Å": {"Sr–Os": 3.52, "Sr–Bi": 3.59}, "lowest_mixture_of_other_formulas": [{"formula": "Sr2OsO5", "space_group": "C2/m", "share_of_atoms": 0.5, "formation_energy_eV_per_atom": -2.281, "structure_is_from": "our own calculations"}, {"formula": "SrBi2O4", "space_group": "C2/m", "share_of_atoms": 0.35, "formation_energy_eV_per_atom": -1.855, "structure_is_from": "the Materials Project"}, {"formula": "Sr2Os2O7", "space_group": "Imma", "share_of_atoms": 0.138, "formation_energy_eV_per_atom": -1.987, "structure_is_by_analogy": true}, {"formula": "Os", "share_of_atoms": 0.013}], "energy_above_that_mixture_meV_per_atom": 29}, "structure": {"cell": {"a": 10.041, "b": 5.844, "c": 5.959, "beta": 124.22}, "sites": [["Sr", "4i", 0.2446, 0, 0.7287], ["Bi", "2a", 0, 0, 0], ["Os", "2d", 0, 0.5, 0.5], ["O", "4i", 0.275, 0, 0.1768], ["O", "8j", 0.0569, 0.2646, 0.3312]], "relaxed_in": "r²SCAN", "before_relaxation": {"source": "a calculated one, made by putting other elements into a structure from the Materials Project or the Crystallography Open Database and relaxing it with the learned potential PET-OMat", "space_group": "C2/m", "cell": {"a": 10.109, "b": 5.908, "c": 6.009, "beta": 124.09}, "sites": [["Sr", "4i", 0.2445, 0, 0.7272], ["Bi", "2a", 0, 0, 0], ["Os", "2d", 0, 0.5, 0.5], ["O", "4i", 0.275, 0, 0.1741], ["O", "8j", 0.0583, 0.2642, 0.3323]]}}, "notes_on_the_results": {"notes": ["The formation energy is relative to fcc Sr (ferromagnetic in r²SCAN, unlike the real metal; the moments lower that metal by about 8 meV per Sr atom), rhombohedral Bi, hcp Os and O₂ molecules.", "Without a U, the gap in r²SCAN of a compound with moments on an open d shell can be several times too narrow."]}, "run_times": {"relaxation_and_ground_state": ["r²SCAN single point, 10 runs: from 5 s (10 atoms, 4×4×4 k-mesh, spin-polarised) to 62 s (10 atoms, 384 k-points, spin-polarised) on 4 vCPUs, summing to 3.1 min.", "r²SCAN single point, 6 runs (spin-polarised): from 4 s (20 atoms, 48 k-points, light settings) to 14 s (10 atoms, 294 k-points) on 16 vCPUs, summing to 48 s.", "r²SCAN relaxation (10 atoms, 5×5×5 k-mesh, spin-polarised, 6 steps): 11 s on 16 vCPUs (Intel Xeon 6975P-C).", "r²SCAN single point with band energies, 3 runs (20 atoms, 150 k-points, spin-polarised): from 12 s (bands at 34 k-points) to 33 s (bands at 97 k-points) on 16 vCPUs, summing to 57 s.", "r²SCAN single point with band energies, 2 runs (20 atoms, spin-polarised): 12 s (24 k-points, bands at 12 k-points) and 1.9 min (150 k-points, bands at 10 k-points) on 4 vCPUs.", "r²SCAN+SOC single point with band energies, 2 runs (20 atoms, 24 k-points): 20 s (with a search for the band edges over many further k-points) and 24 s (bands at 12 k-points) on 16 vCPUs.", "Together these used 64 vCPU-minutes."]}}